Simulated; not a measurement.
{"series": "Ni(CH3N(CH3)CHCH(CH3)O)(dmap)* → Ni(dmap)* + CH3N(CH3)CHCH(CH3)O* (dmap is 1-dimethylamino-2-propoxide, C5H12NO), on the clean faces of conductors", "what_changes": "the face", "about": "These values are gathered from the members' own records, and the series may have further members that aren't given here. A pair of members is compared in the methods that have both. The methods disagree on it if two put it in opposite orders, each by more than any stated margin, and it's otherwise too close to tell if one is within that margin. Signs are counted likewise. A percentage is null where the mean size is within the margin. Agreement between methods doesn't show that they're right.", "quantities": [{"quantity": "the reaction's energy, in eV", "methods_and_checks": ["Plane-wave PAW DFT. rev-vdW-DF2 made the structures and vibrations, from starts that learned potentials proposed, and r²SCAN+rVV10, optB88-vdW and RPBE are single points on those structures. optB88-vdW is close kin to rev-vdW-DF2, so their agreement shows little, and RPBE has no dispersion, so it binds large fragments too weakly. A star marks what is adsorbed. Each fragment is alone in its cell on a clean face, where a film that grows is crowded and rough. Energies are electronic, with no zero-point energy unless they say so. Against 9 binding energies of H, O and small molecules on Ru, Rh and Ir, derived from measurements, the mean absolute error was 0.33 eV (29% of the mean size) in rev-vdW-DF2, 0.49 (43%) in r²SCAN+rVV10, 0.33 (29%) in optB88-vdW and 0.29 (25%) in RPBE. In rev-vdW-DF2, all of them were too strong. RPBE's error is mostly that of NH₃ and two alkanes, which it binds too weakly or not at all. In rev-vdW-DF2, 7 differences between them of over 0.2 eV (0.61 on average) were 25% off, and 100% had the right sign. So rev-vdW-DF2 missed our pass mark (0.2 eV and 25%, with differences under 50% off and 85% right in sign). Trends between faces are barely tested. No measured case had a halogen, a precursor or a large ligand, or was on Mo or a compound. In all 26 whole reactions that were checked against tabulated enthalpies (of metal halides, carbonyls and RuO₄), all four methods put the way from the gaseous precursor to the film too far uphill, by a mean 1.6 to 1.9 eV a molecule (47% to 57% of the mean size). Their spread doesn't show this error, and how it's shared among the steps is unknown."], "members": [{"member": "NiSi(111)", "rev-vdW-DF2": -1.82, "r²SCAN+rVV10": -2.04, "optB88-vdW": -1.71, "RPBE": -1.69}, {"member": "NiSi₂(111)", "rev-vdW-DF2": -1.33, "r²SCAN+rVV10": -1.2, "optB88-vdW": -1.25, "RPBE": -1.69}], "agreement": {"margin": 0.05, "all methods but RPBE": {"on_each_member's_sign": {"agree": 2, "disagree": 0}, "on_each_pair's_order": {"agree": 1, "disagree": 0}}, "all methods": {"on_each_member's_sign": {"agree": 2, "disagree": 0}, "on_each_pair's_order": {"agree": 0, "disagree": 0, "too_close_to_tell": 1}}, "r²SCAN+rVV10 against rev-vdW-DF2": {"on_each_member's_sign": {"agree": 2, "disagree": 0}, "on_each_pair's_order": {"agree": 1, "disagree": 0}, "mean_difference": -0.045, "mean_absolute_difference_as_percent_of_the_mean_size": 11.1, "mean_absolute_difference_in_changes_between_members_as_percent_of_their_mean_size": 71.4}, "optB88-vdW against rev-vdW-DF2": {"on_each_member's_sign": {"agree": 2, "disagree": 0}, "on_each_pair's_order": {"agree": 1, "disagree": 0}, "mean_difference": 0.095, "mean_absolute_difference_as_percent_of_the_mean_size": 6.0, "mean_absolute_difference_in_changes_between_members_as_percent_of_their_mean_size": 6.1}, "RPBE against rev-vdW-DF2": {"on_each_member's_sign": {"agree": 2, "disagree": 0}, "on_each_pair's_order": {"agree": 0, "disagree": 0, "too_close_to_tell": 1}, "mean_difference": -0.115, "mean_absolute_difference_as_percent_of_the_mean_size": 15.6, "mean_absolute_difference_in_changes_between_members_as_percent_of_their_mean_size": 100.0}}}, {"quantity": "the barrier, as the rise from the reactants to the highest of them, the top and the products, in eV", "methods_and_checks": ["Plane-wave PAW DFT. rev-vdW-DF2 made the structures and vibrations, from starts that learned potentials proposed, and r²SCAN+rVV10, optB88-vdW and RPBE are single points on those structures. optB88-vdW is close kin to rev-vdW-DF2, so their agreement shows little, and RPBE has no dispersion, so it binds large fragments too weakly. A star marks what is adsorbed. Each fragment is alone in its cell on a clean face, where a film that grows is crowded and rough. Energies are electronic, with no zero-point energy unless they say so. Against 15 barriers of small molecules on Ru, Rh, Ir and NiAl, derived from measurements (three are those of functionals that match molecular beams, one of them RPBE), the mean absolute error was 0.41 eV (46% of the mean size) in rev-vdW-DF2, 0.50 (55%) in r²SCAN+rVV10, 0.35 (39%) in optB88-vdW and 0.16 (18%) in RPBE. On average rev-vdW-DF2 put the 7 from the gas 0.56 eV (77%) too low, the 5 splittings on the surface 0.29 eV (31%) too low and the 3 recombinations 0.28 eV (22%) too high. In rev-vdW-DF2, 29 differences between them of over 0.2 eV (0.87 on average) were 58% off, and 86% had the right sign. So rev-vdW-DF2 missed our pass mark (0.2 eV and 25%, with differences under 50% off and 85% right in sign). RPBE met it. Trends between faces are barely tested. No measured case had a halogen, a precursor or a large ligand, or was on Mo or a silicide. In all 26 whole reactions that were checked against tabulated enthalpies (of metal halides, carbonyls and RuO₄), all four methods put the way from the gaseous precursor to the film too far uphill, by a mean 1.6 to 1.9 eV a molecule (47% to 57% of the mean size). Their spread doesn't show this error, and how it's shared among the steps is unknown."], "members": [{"member": "NiSi(111)", "note": "On a rigid slab the saddle has no imaginary mode, so its lowest one is left out of the rates. ", "rev-vdW-DF2": 0.23, "r²SCAN+rVV10": 0.32, "optB88-vdW": 0.22, "RPBE": 0.13}, {"member": "NiSi₂(111)", "rev-vdW-DF2": 0.09, "r²SCAN+rVV10": 0.31, "optB88-vdW": 0.06, "RPBE": 0.0}], "agreement": {"margin": 0.05, "all methods but RPBE": {"on_each_member's_sign": {"agree": 2, "disagree": 0}, "on_each_pair's_order": {"agree": 0, "disagree": 0, "too_close_to_tell": 1}}, "all methods": {"on_each_member's_sign": {"agree": 1, "disagree": 0, "too_close_to_tell": 1}, "on_each_pair's_order": {"agree": 0, "disagree": 0, "too_close_to_tell": 1}}, "r²SCAN+rVV10 against rev-vdW-DF2": {"on_each_member's_sign": {"agree": 2, "disagree": 0}, "on_each_pair's_order": {"agree": 0, "disagree": 0, "too_close_to_tell": 1}, "mean_difference": 0.155, "mean_absolute_difference_as_percent_of_the_mean_size": 96.9, "mean_absolute_difference_in_changes_between_members_as_percent_of_their_mean_size": 92.9}, "optB88-vdW against rev-vdW-DF2": {"on_each_member's_sign": {"agree": 2, "disagree": 0}, "on_each_pair's_order": {"agree": 1, "disagree": 0}, "mean_difference": -0.02, "mean_absolute_difference_as_percent_of_the_mean_size": 12.5, "mean_absolute_difference_in_changes_between_members_as_percent_of_their_mean_size": 14.3}, "RPBE against rev-vdW-DF2": {"on_each_member's_sign": {"agree": 1, "disagree": 0, "too_close_to_tell": 1}, "on_each_pair's_order": {"agree": 1, "disagree": 0}, "mean_difference": -0.095, "mean_absolute_difference_as_percent_of_the_mean_size": 59.4, "mean_absolute_difference_in_changes_between_members_as_percent_of_their_mean_size": 7.1}}}]}